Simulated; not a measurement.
{"formula": "Ba2Pd12Bi7", "space_group": "P-3", "property": "electric field gradients and quadrupole couplings", "method": {"name": "r²SCAN", "program": "our DFT code", "known_error": "In our tests on 74 crystals, 83 quadrupole couplings of various elements lay typically 10% from the measured ones, and within 25% four times in five, though small ones can be far off."}, "notes": ["The gradients are for atoms at rest. Vzz is the tensor's principal value of largest size. A coupling is the size of eQVzz/h, for the isotope's tabulated quadrupole moment Q (Stone, IAEA, INDC(NDS)-0833, 2021, and for Bi arXiv:2503.19488). A site's number counts its element's sites in the structure's order. The gradients are calculated with harder PAW data than usual, which can change the gradients at elements other than Bi by about a tenth.", "Spin–orbit coupling is left out, which can move the gradients at and beside Bi. In our tests it moved some heavy elements' by next to nothing, and Bi's in Bi₂Se₃ by over half."], "caution": "Some of these results are doubtful; see the notes after them.", "structure": {"cell": {"a": 10.606, "c": 4.79}, "sites": [["Ba", "2d", "1/3", "2/3", 0.283], ["Pd", "6g", 0.0574, 0.4331, 0.6965], ["Pd", "6g", 0.1215, 0.8735, 0.3289], ["Bi", "1a", 0, 0, 0], ["Bi", "6g", 0.0956, 0.7049, 0.8069]], "relaxed_in": "r²SCAN", "starting_structure": "a calculated one from the Alexandria database"}, "values": {"sites": {"Ba": {"Vzz_1e21_V_per_m2": 2.0, "asymmetry": 0.0, "isotope": "137Ba", "quadrupole_coupling_size_MHz": 11.4, "highest_NQR_line_MHz": 5.69}, "Pd1": {"Vzz_1e21_V_per_m2": -3.46, "asymmetry": 0.41, "isotope": "105Pd", "quadrupole_coupling_size_MHz": 55.2, "highest_NQR_line_MHz": 16.1}, "Pd2": {"Vzz_1e21_V_per_m2": 4.29, "asymmetry": 0.91, "isotope": "105Pd", "quadrupole_coupling_size_MHz": 68.5, "highest_NQR_line_MHz": 18.4}, "Bi1": {"Vzz_1e21_V_per_m2": 11.2, "asymmetry": 0.0, "Vzz_axis": "along c", "isotope": "209Bi", "quadrupole_coupling_size_MHz": 114, "highest_NQR_line_MHz": 19.0}, "Bi2": {"Vzz_1e21_V_per_m2": -21.8, "asymmetry": 0.51, "Vzz_axis": "towards a neighbouring Pd", "isotope": "209Bi", "quadrupole_coupling_size_MHz": 222, "highest_NQR_line_MHz": 36.3}}}, "ground_state": {"method": "r²SCAN", "program": "our DFT code", "energy_above_hull_meV_per_atom": 32, "magnetic_order": "none"}, "notes_on_the_results": {"notes": ["By Löwdin's projections, Bi1's p orbital along the axis of Vzz holds 1.00 electrons, and the two across it 1.02 each on average; Bi2's p orbital along the axis of Vzz holds 1.15 electrons, and the two across it 1.08 each on average. These counts move charge from anions to cations, so they compare only between sites with like neighbours, and to about 0.03 electron. In our tests an imbalance of under 0.2 electron followed the gradient poorly.", "The gradient at Pd1 and Pd2 is what is left of large parts that cancel. In our repeats of gradients over 0.3 × 10²¹ V/m² that passed our other checks, our DFT code's and VASP's sizes differed by over a quarter at 3 of 36 sites of Pd and 12 of 55 of Pt.", "At Ba, Pd1 and Pd2, a coarser mesh of k-points may change the gradient by up to a quarter, or by 0.04 × 10²¹ V/m² where it is small.", "Where the asymmetry is near 1, Vzz's sign and axis say little."]}, "run_times": {"this_property": ["Our DFT code, r²SCAN single point with electric field gradients, 2 runs (21 atoms, 800 eV cutoff): 3.2 min (275 k-points) and 3.6 min (396 k-points) on 16 vCPUs (Intel Xeon).", "Our DFT code, r²SCAN single point (21 atoms, 275 k-points): 65 s on 16 vCPUs (Intel Xeon).", "Together these used 2.1 vCPU-hours."]}}